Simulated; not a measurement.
{"fragment": "CH2C(CH)O", "formula": "C3H3O", "face": "η₂-CuAl(001)", "about": "Part of a network of reactions for the thermal atomic layer deposition of CuAl on itself. The slab was cut from the crystal at rev-vdW-DF2's lattice (a = 12.064, b = 4.085, c = 6.914 Å), and is 11.3 Å thick, with its lowest 70% of atoms held and Al and Cu outermost. That cell is monoclinic, with β = 124.9°. In rev-vdW-DF2 it had the lowest surface energy of 43 endings of 6 low-index faces that aren't polar, each in its smallest cell, at chemical potentials midway between those of the film's equilibria with its two neighbouring solids. In rev-vdW-DF2's tests of this slab with Cl, CO and an adatom, a finer k-mesh than the energies' moved an energy of adsorption by up to 0.02 eV (1.6%), a wider cell (where the site was the same) by 0.01 eV (1.1%), and more held layers by 0.05 eV (3.6%), where the percentages are of those energies' mean size. The film is taken to be this form of the crystal, though it may grow in another, or be amorphous.", "method": "Plane-wave PAW DFT. rev-vdW-DF2 made the structures and vibrations, from starts that learned potentials proposed, and r²SCAN+rVV10, optB88-vdW and RPBE are single points on those structures. optB88-vdW is close kin to rev-vdW-DF2, so their agreement shows little, and RPBE has no dispersion, so it binds large fragments too weakly. A star marks what is adsorbed. Each fragment is alone in its cell on a clean face, where a film that grows is crowded and rough. Energies are electronic, with no zero-point energy unless they say so. The slab is Al60Cu55, with its lowest 80 atoms held, in a cell of 1.23 nm² by 27.5 Å, with a dipole correction. Its k-mesh is 2×2 shifted for structures and 3×3 shifted for energies, which are extrapolated from a Gaussian smearing of 0.2 eV. Each energy had a search for lower electronic states. rev-vdW-DF2's also tested for a magnet, and the other methods have spin only where it found one. Free molecules and solids were relaxed in rev-vdW-DF2 too, in cells and meshes of their own, and each method has one cutoff for them and the slab. Atoms count as bonded within 1.22 times the sum of their covalent radii plus 0.1 Å, and hollows of different stacking aren't told apart. Wavenumbers are with the slab held still, so by the reduced mass the stretch of a bond to one of its atoms is too low, by up to about half where that atom is much the lighter.", "search": "The learned potential PET-MAD relaxed 112 starts, which were made by docking it at random sites. It then tried 64 changes to the lowest. Another learned potential relaxed 144 more starts. DFT relaxed 2 of the proposed structures.", "known_errors": ["Against 9 binding energies of H, O and small molecules on Ru, Rh and Ir, derived from measurements, the mean absolute error was 0.33 eV (29% of the mean size) in rev-vdW-DF2, 0.49 (43%) in r²SCAN+rVV10, 0.33 (29%) in optB88-vdW and 0.29 (25%) in RPBE. In rev-vdW-DF2, all of them were too strong. RPBE's error is mostly that of NH₃ and two alkanes, which it binds too weakly or not at all. In rev-vdW-DF2, 7 differences between them of over 0.2 eV (0.61 on average) were 25% off, and 100% had the right sign. So rev-vdW-DF2 missed our pass mark (0.2 eV and 25%, with differences under 50% off and 85% right in sign). Trends between faces are barely tested. No measured case had a halogen, a precursor or a large ligand, or was on Mo or a compound.", "A random 75 early fragments were searched again, about three times as hard and from another seed. In rev-vdW-DF2 that found a state over 0.1 eV lower (3% of a mean formation energy) in 6 of them, by at most 0.8 eV. The larger ones among them had had about 50 to 65 starts on PET-MAD, where later ones have 112."], "first_starts_that_became_something_else_on_PET-MAD": {"cyclo[C(O)CH2CH]*": 3, "CH2CCHO*": 1}, "formation_energy_eV": {"reaction": "3 CH4(g) + H2O(g) → CH2C(CH)O* + 5.5 H2(g)", "rev-vdW-DF2": 2.2, "r²SCAN+rVV10": 2.57, "optB88-vdW": 1.99, "RPBE": 3.44, "range": "1.45 eV, 57% of their mean size (0.58 eV without RPBE)", "signs": "agree"}, "in_rev-vdW-DF2": {"bonded": "C to 1 Al and 1 Cu; C to 1 Al; O to 1 Al", "bonds_to_the_slab_Å": {"C1–Al(s)": [1.96], "C1–Cu(s)": [2.2], "C4–Al(s)": [2.09], "O7–Al(s)": [1.79]}, "own_bonds_Å": {"C1–H2": 1.1, "C1–C3": 1.43, "C3–C4": 1.45, "C4–H5": 1.1, "C4–H6": 1.09, "C3–O7": 1.32}, "bader_charge_e": -2.02, "bader_charges_e": {"C1": -0.85, "H2": 0.03, "C3": 0.64, "C4": -0.53, "H5": 0.02, "H6": 0.03, "O7": -1.36}, "work_function_eV": {"clean": 4.09, "with_it": 4.22}, "d_band_centre_of_the_bonded_atoms_when_clean_eV": -3.45, "largest_move_of_a_slab_atom_Å": 0.37, "poses_and_their_eV_above_it_on_the_structures_mesh": [["C to 1 Al and 1 Cu; C to 1 Al; O to 1 Al", 0.0], ["C to 1 Al and 1 Cu; C to 1 Al; O to 1 Al", 0.08]], "structure_Å": "C1 0.00 0.00 1.63; H2 -0.43 -0.75 2.31; C3 1.36 0.35 1.91; C4 2.39 -0.61 2.23; H5 2.04 -1.53 2.72; H6 3.30 -0.20 2.66; O7 1.78 1.58 1.67; Cu(s) -0.01 -1.44 -0.03; Al(s) -1.09 0.91 0.28; Al(s) 2.57 -1.26 0.25; Al(s) 2.23 2.36 0.12"}, "run_times": ["a search for a fragment's poses with the learned potential PET-MAD (122 atoms): 1,121 s on 16 vCPUs (Intel Xeon).", "relaxations with a learned potential, and not DFT (122 atoms): 22 s on one shared H100.", "rev-vdW-DF2 relaxation of a slab, 3 runs (115 to 122 atoms): 109 to 200 s each on 16 vCPUs (AMD EPYC, Intel Xeon).", "rev-vdW-DF2 single point on a slab, with a search for lower electronic states, 3 runs (115 to 122 atoms): 61 to 1,770 s each on 16 vCPUs (Intel Xeon).", "r²SCAN+rVV10 single point on a slab, with a search for lower electronic states, 2 runs (115 to 122 atoms): 171 to 382 s each on 16 vCPUs (AMD EPYC, Intel Xeon).", "optB88-vdW single point on a slab, with a search for lower electronic states, 2 runs (115 to 122 atoms): 71 to 266 s each on 16 vCPUs (AMD EPYC, Intel Xeon).", "RPBE single point on a slab, with a search for lower electronic states, 2 runs (115 to 122 atoms): 43 to 165 s each on 16 vCPUs (AMD EPYC, Intel Xeon).", "rev-vdW-DF2 force constants of an adsorbate by finite differences in the DFT code, 2 runs (122 atoms): 605 to 1,539 s each on 16 vCPUs (Intel Xeon)."]}